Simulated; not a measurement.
{"material": "amorphous Zn₅₀Ga₂₃Sn₁₅W₁₂ oxide", "family": "amorphous oxide semiconductors", "design": {"base": "Zn", "second": "Ga", "second_percent": 23, "third": "Sn", "third_percent": 15, "fourth": "W", "fourth_percent": 12}, "nominal_atomic_percent": {"Ga": 9.18, "O": 60.08, "Sn": 5.99, "W": 4.79, "Zn": 19.96}, "method": "One cell of this glass, which learned potentials quenched from the melt and DFT then relaxed. One cell's values scatter about the glass's. Springs kept the hot anions from pairing. So fast a quench leaves more disorder than a real glass has, and the composition may really crystallise or unmix. VASP then calculated the cells in r²SCAN+rVV10 at one k-point, without spin. A cell counts as relaxed if no force is over 0.15 eV/Å. A learned potential proposes how the ions follow a strain or a field, and directions in which it slides are pinned. That can leave one cell's modulus a fifth too high. The moduli are Voigt's averages, an upper bound. Neighbours are counted within 1.32 times the cation's usual distance to its three nearest anions, and their means are over the cations. The mean bond length averages each kind of bond's median. The formation energy is from the elements' crystals and molecules, whose runs had their own cutoff and k-meshes, with no correction. The electrons' responses are plain r²SCAN's. ε∞ is from our DFT code, by perturbation theory on a 3×3×3 mesh, with the cells as VASP had relaxed them. The ions' part of κ is VASP's, with Born charges from a finite field at one k-point. The spectrum is VASP's, of independent electrons on a 3×3×3 mesh, with the empty bands raised by HSE06's shift. Tauc's line is fitted where α is 30,000 to 200,000 per cm, and no gap is given where it ends well below the cells' lowest transitions. The index is at 633 nm, from our DFT code's ε∞, with that spectrum's dispersion.", "check_against_measurements": {"summary": "Against measurements on dense films and bulk glasses of oxides and oxynitrides, this method's mean error, and its root-mean-square error in a change, were: density 1% low and 5% (45 cases); Young's modulus 18% low and 21% (29 cases); index 1% high and 3% (34 cases); dielectric constant κ 3% low and 37% (76 cases); Tauc gap 13% low and 23% (31 cases, and 1 with no value). Over amorphous materials of all sorts, they were 1% high and 2% for 50 bond lengths, and 1% high and 13% for 53 coordination numbers. No formation energy or thermal conductivity was compared. Those cases had ε∞ from VASP's finite field at one k-point, so the index and κ with our DFT code's ε∞ haven't been compared with measurements.", "properties": {"density": {"bar": "met", "least_change_taken_as_resolved": "12%"}, "Young's modulus": {"bar": "missed, with an error in a change of 21% (23% among films), against a bar of 11% and 64% for predicting no change", "least_change_taken_as_resolved": "26%"}, "refractive index": {"bar": "missed, with an error in a change of 4.1% among films, against a bar of 3.5% and 19% for predicting no change", "least_change_taken_as_resolved": "7%"}, "dielectric constant κ": {"bar": "missed, with an error in a change of 37% (45% among films), against a bar of 15% and 90% for predicting no change", "least_change_taken_as_resolved": "57%"}, "mean bond length": {"bar": "missed, with an error in a change of 2.7% among films, against a bar of 2% and 22% for predicting no change", "least_change_taken_as_resolved": "4%"}, "mean coordination number": {"bar": "missed, with an error in a change of 13% (15% among films), against a bar of 10% and 69% for predicting no change", "least_change_taken_as_resolved": "17%"}}}, "atoms_in_the_cell": {"Ga": 10, "O": 62, "Sn": 6, "W": 5, "Zn": 20}, "density_g_per_cm3": 5.942, "youngs_modulus_gpa": 92.181, "mean_coordination": 4.805, "mean_bond_length_angstrom": 1.97, "formation_energy_ev_per_atom": -1.835, "static_dielectric_constant": 13.091, "refractive_index": 2.019, "tauc_gap_ev": 3.358, "bulk_modulus_gpa": 83.333, "shear_modulus_gpa": 35.033, "electronic_dielectric_constant": 3.914, "hse06_gap_between_levels_at_gamma_ev": 3.238, "failures": [], "structure_from_the_learned_potential": {"cubic_cell_side_angstrom": 10.915, "positions_angstrom": {"Ga": [[8.059, 9.618, 9.914], [7.431, 9.823, 7.054], [4.775, 2.187, 9.819], [6.84, 7.531, 4.326], [4.61, 8.77, 6.181], [9.461, 1.414, 8.309], [0.831, 2.434, 3.234], [6.661, 3.703, 8.306], [1.81, 1.529, 8.825], [3.993, 9.994, 9.599]], "O": [[9.319, 5.57, 6.194], [1.895, 8.963, 2.478], [3.29, 9.243, 7.742], [5.574, 5.574, 0.869], [4.499, 8.202, 9.795], [7.224, 7.939, 6.059], [2.93, 2.327, 10.256], [10.889, 1.372, 9.459], [1.717, 3.256, 8.063], [2.196, 10.731, 9.653], [10.326, 1.99, 6.73], [7.717, 7.984, 0.33], [6.574, 5.644, 4.384], [3.113, 9.34, 5.141], [4.986, 2.935, 7.9], [9.81, 7.946, 6.486], [0.416, 10.332, 5.112], [2.765, 5.333, 0.625], [5.114, 8.002, 4.453], [8.607, 4.901, 0.378], [6.393, 10.179, 0.103], [2.732, 6.43, 3.181], [1.256, 1.085, 2.056], [8.252, 8.066, 3.402], [7.892, 3.168, 5.266], [8.232, 10.566, 5.507], [3.931, 10.399, 0.635], [8.507, 3.119, 8.282], [6.267, 3.285, 10.043], [4.156, 4.155, 2.818], [4.792, 10.35, 3.016], [7.434, 8.557, 8.469], [8.243, 0.058, 8.451], [0.428, 9.941, 7.939], [0.285, 7.236, 4.298], [2.101, 2.717, 4.532], [9.794, 10.133, 3.017], [9.283, 6.104, 8.877], [7.026, 0.438, 2.664], [3.23, 5.366, 8.864], [10.067, 1.977, 3.855], [9.486, 2.313, 1.187], [8.864, 10.462, 0.49], [4.891, 0.538, 8.952], [4.541, 7.545, 1.814], [9.186, 4.871, 3.202], [10.319, 7.299, 1.329], [6.757, 5.305, 7.427], [0.735, 4.86, 5.703], [3.805, 4.543, 5.594], [6.934, 3.376, 2.57], [0.197, 4.31, 10.526], [1.516, 7.217, 6.925], [0.52, 10.023, 0.412], [1.663, 7.857, 9.731], [0.85, 4.161, 2.563], [4.57, 7.129, 6.976], [2.463, 0.969, 7.036], [5.21, 1.658, 5.203], [9.858, 8.683, 9.691], [5.713, 10.233, 6.426], [5.198, 1.783, 0.918]], "Sn": [[3.232, 7.264, 8.458], [10.185, 4.175, 1.385], [1.82, 10.046, 6.501], [9.045, 8.829, 1.701], [3.658, 8.674, 3.239], [8.169, 6.851, 7.446]], "W": [[5.582, 0.132, 1.426], [0.134, 6.599, 5.931], [0.629, 9.308, 9.676], [7.681, 4.256, 3.889], [3.977, 5.63, 1.825]], "Zn": [[4.678, 1.088, 6.987], [5.778, 7.621, 0.225], [9.445, 9.078, 4.799], [9.192, 6.751, 10.667], [9.549, 4.282, 9.449], [8.854, 1.075, 2.571], [9.421, 3.693, 6.454], [3.403, 4.083, 7.434], [6.344, 0.288, 4.574], [9.838, 0.762, 5.307], [5.305, 5.59, 6.128], [6.864, 4.107, 0.711], [0.819, 10.387, 3.123], [4.131, 2.921, 4.429], [1.0, 7.243, 2.394], [2.023, 4.262, 9.958], [2.209, 4.869, 4.346], [1.306, 2.616, 6.277], [10.431, 0.848, 0.388], [2.45, 0.723, 0.635]]}}, "structure_relaxed_by_dft": {"cubic_cell_side_angstrom": 10.895, "positions_angstrom": {"Ga": [[8.035, 9.598, 9.896], [7.41, 9.798, 7.038], [4.775, 2.187, 9.811], [6.827, 7.514, 4.296], [4.596, 8.753, 6.179], [9.439, 1.405, 8.296], [0.82, 2.451, 3.225], [6.648, 3.697, 8.276], [1.797, 1.529, 8.818], [3.98, 9.967, 9.59]], "O": [[9.299, 5.567, 6.154], [1.893, 8.953, 2.469], [3.281, 9.233, 7.743], [5.587, 5.566, 0.868], [4.482, 8.172, 9.789], [7.224, 7.939, 6.029], [2.92, 2.324, 10.244], [10.865, 1.36, 9.455], [1.697, 3.257, 8.047], [2.168, 10.703, 9.656], [10.317, 1.978, 6.72], [7.725, 7.969, 0.327], [6.559, 5.623, 4.37], [3.091, 9.316, 5.135], [4.969, 2.932, 7.88], [9.801, 7.932, 6.493], [0.402, 10.317, 5.105], [2.78, 5.318, 0.616], [5.096, 7.967, 4.458], [8.591, 4.904, 0.367], [6.371, 10.134, 0.097], [2.754, 6.436, 3.176], [1.237, 1.099, 2.041], [8.241, 8.069, 3.379], [7.87, 3.148, 5.291], [8.208, 10.556, 5.486], [3.913, 10.374, 0.642], [8.492, 3.104, 8.263], [6.273, 3.285, 10.024], [4.166, 4.138, 2.818], [4.776, 10.322, 3.015], [7.401, 8.518, 8.454], [8.215, 0.046, 8.43], [0.41, 9.924, 7.929], [0.285, 7.237, 4.28], [2.098, 2.711, 4.521], [9.785, 10.133, 3.004], [9.289, 6.083, 8.835], [7.012, 0.42, 2.654], [3.225, 5.352, 8.843], [10.029, 2.01, 3.852], [9.483, 2.339, 1.189], [8.842, 10.464, 0.491], [4.869, 0.538, 8.936], [4.565, 7.531, 1.821], [9.173, 4.872, 3.203], [10.307, 7.262, 1.327], [6.743, 5.31, 7.41], [0.729, 4.852, 5.706], [3.789, 4.541, 5.574], [6.923, 3.346, 2.582], [0.203, 4.325, 10.513], [1.529, 7.217, 6.911], [0.495, 9.977, 0.441], [1.647, 7.826, 9.727], [0.862, 4.194, 2.572], [4.561, 7.109, 6.976], [2.453, 0.957, 7.031], [5.198, 1.651, 5.185], [9.828, 8.668, 9.674], [5.693, 10.219, 6.416], [5.201, 1.778, 0.909]], "Sn": [[3.216, 7.249, 8.447], [10.172, 4.21, 1.389], [1.802, 10.017, 6.496], [9.056, 8.821, 1.684], [3.647, 8.645, 3.24], [8.153, 6.839, 7.424]], "W": [[5.57, 0.117, 1.428], [0.135, 6.595, 5.919], [0.628, 9.292, 9.671], [7.677, 4.232, 3.902], [3.995, 5.618, 1.822]], "Zn": [[4.664, 1.083, 6.974], [5.792, 7.617, 0.223], [9.426, 9.065, 4.781], [9.195, 6.743, 10.617], [9.525, 4.264, 9.442], [8.83, 1.083, 2.549], [9.42, 3.69, 6.452], [3.385, 4.072, 7.408], [6.355, 0.29, 4.577], [9.804, 0.773, 5.287], [5.292, 5.589, 6.093], [6.87, 4.081, 0.723], [0.829, 10.374, 3.124], [4.127, 2.918, 4.41], [1.008, 7.223, 2.385], [2.02, 4.262, 9.94], [2.201, 4.87, 4.332], [1.307, 2.591, 6.263], [10.427, 0.852, 0.411], [2.457, 0.743, 0.645]]}}, "run_times": ["r²SCAN response to a field in our DFT code, 4 runs (96 to 103 atoms): 29 to 32 s each on one H100."]}